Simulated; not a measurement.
{"formula": "Sc11Mg9Ag4", "space_group": "Cmmm", "property": "orbital make-up of the electronic states", "method": {"name": "r²SCAN, with Löwdin's projections of the states", "program": "our DFT code", "known_error": "In our tests on 61 crystals, our DFT code and VASP agreed within 0.05 eV on a centre and 1 point on a share nine times in ten, but another choice of orbitals often changes a share by 10 to 60% of itself, and typically moves a centre by 0.1 eV, or by 0.3 for an early metal's d and 0.7 for a metal's p."}, "notes": ["Our DFT code projects the states on free atoms' orbitals, made orthogonal by Löwdin's method, and our own script averages over energy, so counts and shares are approximate.", "A shell's centre is the mean energy of the middle 80% of its filled states, over all its element's atoms, and its marks are the means around their 10% and 90% points. Its count includes its share of the bonds, so a formally empty shell has one too.", "Energies are from the Fermi level, and states are counted down to −12 eV, or −17 for Sc 3d. A shell may have gaps between its marks, so its centre is a mean and needn't be a level. Weight in a distant band can pull a mark far out, and the centre too.", "Densities of states are of both spins, and are converged to about 5%, except beside narrow peaks and in dips. Those at the Fermi level are averaged over about 0.1 eV, so beside a steep edge they take in its tail.", "The rest of the states lies in shells that aren't named, such as most elements' outer s, or in no orbital, as between the atoms. Most metals' empty p shells aren't projected on, so their neighbours' counts and shares take in part of that weight.", "The d shell of Sc is wide enough to take in part of the neighbours' states, so its weight in the filled states and at the Fermi level can be too high."], "caution": "The crystal's structure or ground state is in some doubt; see the notes after the results.", "values": {"filled_shells": {"Sc 3d": {"electrons_per_atom": 2.0, "centre_eV": -1.08, "lower_mark_eV": -3.5, "upper_mark_eV": -0.1}, "Ag 4d": {"electrons_per_atom": 9.7, "centre_eV": -5.58, "lower_mark_eV": -5.8, "upper_mark_eV": -5.2}}, "states_at_the_fermi_level_per_eV_per_atom": 0.84, "mean_states_per_eV_per_atom_in_ranges_from_the_fermi_level": {"−1.5 to 0 eV": 0.71, "−0.3 to 0 eV": 0.96, "0 to 0.3 eV": 0.82, "0 to 1.5 eV": 0.96}, "shares_at_the_fermi_level_percent": {"Sc 3d": 70, "Ag 4d": 1, "the rest": 29}, "states_at_the_fermi_level_per_eV_per_atom_of_its_element": {"Sc 3d": 1.29, "Ag 4d": 0.041}}, "structure": {"cell": {"a": 14.313, "b": 21.677, "c": 3.449}, "sites": [["Sc", "2a", 0, 0, 0], ["Sc", "4g", 0.2938, 0, 0], ["Sc", "4i", 0, 0.1566, 0], ["Sc", "4i", 0, 0.3644, 0], ["Sc", "8p", 0.2409, 0.1727, 0], ["Mg", "2c", 0.5, 0, 0.5], ["Mg", "8q", 0.1078, 0.2588, 0.5], ["Mg", "8q", 0.1398, 0.0741, 0.5], ["Ag", "8q", 0.1494, 0.4008, 0.5]], "relaxed_in": "r²SCAN", "starting_structure": "a calculated one from the Alexandria database"}, "ground_state": {"method": "r²SCAN", "program": "our DFT code", "energy_above_hull_meV_per_atom": 0, "magnetic_order": "antiferromagnetic", "kind_of_order_is_decided_in_this_method": false}, "notes_on_the_results": {"notes": ["Within 1.5 eV of the Fermi level the density of states, per eV and atom and averaged over about 0.1 eV, is highest (1.45) at the upper end of that range. Within 1.5 eV of the Fermi level it is lowest (0.39) at the lower end of that range.", "The remaining notes are on the crystal's structure and ground state.", "The magnetic order is undecided, since the lowest states are too close to rank with confidence. DFT often gives a metal weak moments that the real one lacks, so this one's may not be real."]}, "run_times": {"this_property": ["Our DFT code, r²SCAN single point with density of states (48 atoms, 90 k-points, 285-point k-mesh for the density of states, spin-polarised): 10 min on 16 vCPUs (AMD EPYC)."]}}